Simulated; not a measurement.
{"formula": "LiF", "space_group": "Fm-3m", "property": "a first look at the phonon spectrum and its stability", "method": {"name": "harmonic phonons in a learned potential, starting from the crystal as relaxed in r²SCAN", "program": "the learned potential PET-OMat", "settings": {"potential": "PET-OMat"}, "run_in": "PET-OMat", "by_quantity": ["standard entropy: PET-OMat, harmonic, on a structure that the potential relaxed and DFT didn't, at 298 K", "heat capacity: PET-OMat, harmonic, at constant volume, on a structure that the potential relaxed and DFT didn't, at 298 K", "highest phonon at Γ without LO–TO splitting: PET-OMat, harmonic, on a structure that the potential relaxed and DFT didn't"], "in_general": "The potential, and not DFT, relaxes the crystal. Force constants come from moving each atom in a supercell. A potential has no electric fields or spins, so the LO–TO splitting is missing. In PET-MAD, 14 of 217 non-magnetic crystals known at room temperature have imaginary modes, and nine in ten of the stable ones' entropies lie within 8% of measured ones (CRC Handbook; Robie and Hemingway, 1995). The potential gives the forces, and no DFT is run. Our own scripts relax the crystal, and find the force constants and frequencies at the calculated wavevectors. phonopy interpolates, and the scripts sum over its modes."}, "notes": ["Dispersion: every mode's frequency in cm⁻¹ along three lines from Γ, in the reciprocal axes of the conventional cell, up to the wave that doubles the primitive cell. A point with * is interpolated."], "structure": {"cell": {"a": 3.99}, "sites": [["Li", "4a", 0, 0, 0], ["F", "4b", 0.5, 0.5, 0.5]], "relaxed_in": "r²SCAN", "starting_structure": "a measured one from the Crystallography Open Database"}, "values": {"has_no_imaginary_phonon_by_a_learned_potential": true, "lowest_optical_phonon_at_Γ_(negative_if_imaginary)_by_a_learned_potential_in_cm⁻¹": 255, "highest_phonon_at_Γ_without_the_LO_shift_by_a_learned_potential_in_cm⁻¹": 255, "lowest_phonon_among_the_waves_that_double_the_cell_(negative_if_imaginary)_by_a_learned_potential_in_cm⁻¹": 201, "most_imaginary_phonon_(negative_or_0_if_there_is_none)_by_a_learned_potential_in_cm⁻¹": 0, "top_of_the_phonon_spectrum_by_a_learned_potential_in_cm⁻¹": 616, "mean_phonon_frequency_by_a_learned_potential_in_cm⁻¹": 301, "ratio_of_the_lowest_phonon_gap's_upper_edge_to_its_lower_(1_if_there_is_no_gap)_by_a_learned_potential": 1, "zero-point_energy_by_a_learned_potential_in_meV_per_atom": 55.9, "vibrational_entropy_at_298_K_by_a_learned_potential_in_J/(K·mol_of_atoms)": 19.4, "harmonic_heat_capacity_at_298_K_by_a_learned_potential_in_J/(K·mol_of_atoms)": 20.8}, "notes_on_the_results": {"notes": ["Harmonic phonons in the learned potential PET-OMat, which learned PBE, from moving each atom in a supercell at least 14 Å across. The potential itself relaxed the crystal, to 8.36 Å³ per atom, and every value here is for that structure, which DFT didn't relax. The potential has no electric fields, so a polar insulator's LO–TO splitting is missing, and the top of its spectrum may be too low.", "Stability: no mode is imaginary at the wavevectors that were calculated, and the interpolation finds none between them, though it can miss a weak instability to a uniform strain.", "At Γ the optical modes are at 255 (×3) cm⁻¹. The whole spectrum's top is 616 cm⁻¹.", "On the zone's boundary, where a wave doubles the cell, the lowest mode at each point is 201 cm⁻¹ at L and 235 cm⁻¹ at X. The softest has 100% of its kinetic energy on F, and moves the atoms mostly across the wavevector. F moves furthest.", "The spectrum has no gap wider than 6 cm⁻¹.", "The mean frequency is 301 cm⁻¹. By element it is 332 for Li and 269 for F. At 298 K the root-mean-square displacement along one axis is 0.124 Å for Li and 0.091 Å for F.", "The zero-point energy is 55.9 meV per atom, and the vibrational free energy, with it, is 32 meV per atom at 298 K, −56 at 600 K and −230 at 1000 K. At 298 K the entropy is 19.4 and the heat capacity at constant volume 20.8 J/(K·mol of atoms), which is 83% of 3R. These leave out anharmonicity, thermal expansion and any part of the electrons or spins.", "Along (ζ, 0, 0), ζ = 0: 0 (×3), 255 (×3); ζ = 1/4*: 108 (×2), 115, 279 (×2), 490; ζ = 1/2: 170 (×2), 233, 279 (×2), 533; ζ = 3/4*: 218 (×2), 290 (×2), 315, 460; ζ = 1: 235 (×2), 302 (×2), 336, 429.", "Along (ζ, ζ, 0), ζ = 0: as above; ζ = 1/4: 102, 137, 187, 249, 269, 597; ζ = 1/2: 195, 243, 270, 305, 307, 516; ζ = 3/4: 232, 277, 313, 324, 371, 387; ζ = 1: 235 (×2), 302 (×2), 336, 429.", "Along (ζ, ζ, ζ), ζ = 0: as above; ζ = 1/8*: 78 (×2), 125, 263 (×2), 484; ζ = 1/4*: 137 (×2), 231, 264 (×2), 615; ζ = 3/8*: 180 (×2), 249 (×2), 349, 570; ζ = 1/2: 201 (×2), 239 (×2), 390, 561."]}, "run_times": {"this_calculation": ["The learned potential PET-OMat, relaxation, and finite-displacement phonons in a supercell (256 atoms, 12 displacements): 12 s on 4 vCPUs (Intel Xeon).", "phonopy, phonon spectrum and thermal properties from given force constants (2 atoms): 2 s on 4 vCPUs (Intel Xeon).", "phonopy, phonon dispersion from given force constants (2 atoms): 2 s on 4 vCPUs (Intel Xeon).", "Together these used 64 vCPU-seconds."]}}